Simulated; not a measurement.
{"material": "amorphous SiO₂/largely crystalline HfO₂ with an oxide layer of 50% Ba and 50% Ga", "family": "dipole layers between amorphous silica and largely crystalline hafnia", "design": {"dopant": "Ga", "codopant": "Ba", "share": 50}, "added_cations_1e14_per_cm2": {"Ba": 3.63, "Ga": 3.63}, "method": "Learned potentials made this structure. NEP89 quenched the two films, and PET-MAD relaxed them, and then, with every mass set to 25 u, melted the middle of the stack at 5000 K, held it at 3200 K for 4.5 ps, cooled it to 1400 K in 9 ps and then to 100 K, and relaxed it. r²SCAN at 500 eV (PAW, Γ point, dipole correction) then relaxed it for up to 12 steps, towards 0.12 eV/Å. Atoms tagged 0 stayed where the potentials put them, and those tagged 2 moved as one body. The undoped stacks' and crystalline oxides' values were calculated beforehand in the DFT code, with the same PAW files. A threshold shift is the vacuum step of a blank, which is the same stack with a layer of HfO₂, less this stack's.", "check_against_measurements": "This method missed its check: for six elements, differences between mean shifts were 0.32 V off, where 0.25 was allowed and predicting no change gives 0.44. That supports a large change's direction, and not its size. The other quantities are unchecked. No measured shift was compared for Ba. No measured shift was compared for Ga.", "limits": "There is no silicon channel, gate metal or fixed charge, and the layer was put at the interface by hand. The potentials have no explicit long-range electrostatics. PET-MAD's energies favour large dipoles more than r²SCAN's do, so it probably exaggerates differences between layers. The slab's free faces can set its gap. The melt's height is fixed by an assumed volume for each oxide, which the added thickness mostly repeats.", "note": "This is one small glass. Its step scatters from glass to glass by 0.6 to 1.2 V, depending on the layer, so only the mean of many is a prediction. A state's shares are as the DFT code divides it among the atoms, and another division would give other shares.", "zero_of_the_shifts": "The blank only adds HfO₂ to HfO₂, which should shift nothing, yet its vacuum step lies 0.26 ± 0.05 V from that of the stack with no layer, for an unknown cause. So the zero of these shifts is unsure by about that much, and those from the blank were mostly more negative than the measured ones.", "threshold_shift_of_all_cells_V": {"mean": -0.695, "standard_error": 0.082, "cells": 128, "mean_from_the_stack_with_no_layer": -0.43}, "r2SCAN": {"vacuum_step_hafnia_less_silica_eV": -1.56, "slab_gap_eV": 3.392, "highest_filled_state_shares": {"O": 0.95, "Si": 0.0, "Hf": 0.0, "Ba": 0.01, "Ga": 0.03}, "lowest_empty_state_shares": {"O": 0.4, "Si": 0.0, "Hf": 0.6, "Ba": 0.0, "Ga": 0.0}, "threshold_shift_V": 0.469, "largest_force_left_eV_per_angstrom": 0.097, "dopants": {"Ba": {"effective_coordination_number": 5.54, "oxygen_bond_angstrom": 2.723, "share_of_its_oxygens_on_Si": 0.67, "share_of_its_oxygens_on_Hf": 0.48}, "Ga": {"effective_coordination_number": 3.89, "oxygen_bond_angstrom": 1.841, "share_of_its_oxygens_on_Si": 0.31, "share_of_its_oxygens_on_Hf": 0.54}}, "Si_O_Si_bridges": 41, "oxygens_on_one_Si": 14, "O_O_bonds": 0}, "structure_from_the_learned_potentials": {"cell_angstrom": [10.5, 10.5, 29.0], "elements": "O O O Si O O Si Si O O O O O O Si O O Si Si O O O Si O O Si Si Si Si O O O Si Si O O O O O O O O O Si O Si O O O O O O Si Si Si O Si O Si O Si O O Si O Si Si O O O O O O O Hf Hf O O O Hf O O O Hf O Hf Hf O O O O Hf O Hf O O Hf O Hf O Hf O O Hf O Hf O O O O O O Hf O O O O Hf Hf Hf O O O O O Hf O Hf O O O Hf Hf Hf O O Hf O Hf O O O O O O Ba Ga Ba O O Ga Ba Ga Ga O O O O O O Ba O", "tags": "010101000100110001111001111100000010100001110011001100111000000011110011212111122111122221111111211112222122122221112211222111121211211221221121111111111111111111", "positions_angstrom": [[1.491, 1.993, 8.769], [2.114, 4.139, 10.206], [9.067, 2.102, 5.263], [6.548, 8.608, 10.425], [9.126, 8.83, 7.42], [2.784, 2.529, 13.324], [10.117, 4.784, 8.144], [3.852, 3.66, 6.432], [1.049, 8.034, 7.487], [4.895, 8.652, 10.095], [8.272, 7.332, 5.42], [5.706, 0.946, 7.99], [7.402, 2.07, 9.824], [0.188, 10.194, 8.874], [5.2, 6.271, 7.046], [8.322, 10.027, 5.225], [3.523, 3.583, 7.992], [0.667, 0.967, 9.733], [1.208, 2.44, 13.33], [8.189, 3.546, 11.894], [10.142, 0.384, 15.855], [2.605, 4.09, 5.519], [10.39, 8.672, 8.423], [1.752, 0.403, 10.824], [6.244, 4.964, 14.003], [8.443, 2.065, 11.168], [0.75, 1.539, 16.097], [5.56, 6.114, 15.017], [1.323, 4.971, 5.894], [8.034, 4.657, 5.616], [4.728, 7.453, 6.04], [4.507, 6.543, 8.494], [7.152, 0.854, 8.741], [3.943, 8.838, 6.336], [2.484, 7.65, 10.064], [4.949, 4.838, 6.342], [10.107, 4.624, 9.765], [9.481, 3.463, 7.44], [6.614, 1.457, 5.544], [8.233, 0.871, 7.522], [0.058, 4.29, 5.154], [7.134, 9.94, 9.57], [0.602, 0.915, 13.018], [3.811, 7.913, 9.176], [1.112, 4.947, 7.522], [1.286, 8.006, 5.875], [9.886, 1.698, 10.456], [4.008, 2.363, 10.15], [4.82, 10.1, 5.91], [6.773, 6.34, 7.307], [4.063, 5.606, 15.412], [10.345, 7.726, 9.723], [9.26, 3.594, 5.823], [5.319, 1.043, 6.399], [2.807, 2.938, 9.315], [0.782, 8.754, 11.929], [1.468, 10.206, 12.306], [9.29, 6.03, 7.505], [9.034, 8.709, 5.796], [0.013, 8.662, 5.146], [8.076, 6.075, 6.424], [2.578, 8.879, 5.486], [1.52, 6.485, 5.397], [8.101, 0.973, 5.899], [6.521, 9.006, 11.972], [1.026, 7.573, 10.844], [0.776, 4.565, 10.986], [0.898, 6.102, 11.508], [3.565, 8.89, 7.915], [4.25, 2.17, 6.003], [2.798, 9.906, 13.108], [7.941, 0.989, 12.217], [6.959, 5.393, 23.147], [0.304, 7.32, 19.76], [4.247, 5.63, 23.247], [5.25, 9.044, 19.54], [2.796, 6.907, 20.458], [5.381, 7.578, 14.345], [8.607, 4.374, 16.002], [4.364, 1.728, 23.286], [8.271, 0.279, 23.289], [8.097, 9.434, 14.492], [8.627, 6.017, 18.607], [10.409, 5.153, 19.186], [2.634, 6.341, 18.055], [7.028, 7.321, 22.461], [1.465, 3.586, 21.678], [5.325, 7.343, 23.68], [0.045, 3.511, 23.266], [9.048, 5.937, 14.067], [5.751, 0.18, 14.135], [6.819, 5.328, 18.025], [2.298, 1.06, 16.273], [2.064, 8.592, 19.104], [8.374, 1.312, 20.904], [4.152, 3.126, 19.463], [9.621, 9.101, 23.082], [1.798, 4.076, 19.728], [3.595, 5.3, 19.538], [5.226, 6.036, 18.805], [9.588, 1.529, 19.224], [8.087, 8.079, 23.854], [8.374, 6.203, 21.316], [9.237, 5.13, 22.841], [5.754, 1.977, 21.854], [2.706, 2.029, 18.201], [2.778, 2.137, 22.205], [4.957, 5.418, 21.432], [9.513, 9.912, 18.778], [2.393, 5.043, 22.684], [3.042, 0.02, 23.446], [8.546, 9.034, 21.372], [6.449, 3.899, 21.699], [1.817, 0.179, 19.6], [3.491, 9.442, 21.054], [2.842, 3.59, 17.036], [10.32, 6.79, 23.327], [4.236, 8.957, 22.916], [9.71, 6.229, 15.953], [8.856, 8.044, 19.347], [4.694, 3.678, 23.761], [5.555, 0.038, 23.407], [8.082, 3.318, 22.745], [6.048, 0.332, 19.8], [9.237, 7.884, 17.063], [5.857, 2.179, 18.826], [9.502, 3.485, 19.466], [9.448, 1.822, 22.624], [1.052, 6.583, 15.328], [0.269, 0.373, 23.234], [0.359, 5.072, 17.255], [8.101, 4.286, 13.876], [6.891, 0.138, 21.781], [2.277, 5.414, 16.404], [4.487, 1.284, 17.686], [2.94, 7.371, 23.142], [1.75, 0.241, 21.713], [6.903, 8.142, 19.05], [1.357, 6.848, 21.935], [5.862, 8.792, 21.513], [0.4, 1.808, 21.091], [0.169, 5.176, 21.332], [0.899, 8.817, 22.05], [6.76, 3.858, 19.773], [6.268, 3.486, 17.209], [6.385, 4.874, 10.153], [7.648, 0.621, 13.997], [3.211, 9.063, 15.475], [6.556, 6.242, 16.291], [0.512, 3.585, 12.294], [10.103, 9.48, 16.986], [4.616, 0.562, 11.68], [7.921, 2.769, 16.552], [6.501, 8.902, 13.794], [1.309, 8.901, 17.346], [0.592, 2.678, 14.896], [7.092, 7.165, 10.094], [0.505, 2.014, 17.689], [7.95, 1.669, 17.999], [7.698, 2.317, 14.774], [4.521, 2.494, 15.127], [3.84, 8.825, 18.24]]}, "structure_after_r2SCAN": {"cell_angstrom": [10.5, 10.5, 29.0], "elements": "O O O Si O O Si Si O O O O O O Si O O Si Si O O O Si O O Si Si Si Si O O O Si Si O O O O O O O O O Si O Si O O O O O O Si Si Si O Si O Si O Si O O Si O Si Si O O O O O O O Hf Hf O O O Hf O O O Hf O Hf Hf O O O O Hf O Hf O O Hf O Hf O Hf O O Hf O Hf O O O O O O Hf O O O O Hf Hf Hf O O O O O Hf O Hf O O O Hf Hf Hf O O Hf O Hf O O O O O O Ba Ga Ba O O Ga Ba Ga Ga O O O O O O Ba O", "tags": "010101000100110001111001111100000010100001110011001100111000000011110011212111122111122221111111211112222122122221112211222111121211211221221121111111111111111111", "positions_angstrom": [[1.491, 1.993, 8.769], [2.152, 4.156, 10.173], [9.067, 2.102, 5.263], [6.621, 8.567, 10.354], [9.126, 8.83, 7.42], [2.934, 2.57, 13.098], [10.117, 4.784, 8.144], [3.852, 3.66, 6.432], [1.049, 8.034, 7.487], [4.951, 8.62, 10.082], [8.272, 7.332, 5.42], [5.706, 0.946, 7.99], [7.404, 2.093, 9.77], [0.189, 10.199, 8.821], [5.2, 6.271, 7.046], [8.322, 10.027, 5.225], [3.523, 3.583, 7.992], [0.691, 0.942, 9.687], [1.365, 2.479, 13.188], [8.289, 3.553, 11.727], [10.381, 0.443, 15.62], [2.605, 4.09, 5.519], [10.39, 8.672, 8.423], [1.801, 0.356, 10.73], [6.449, 4.944, 13.634], [8.486, 2.066, 11.056], [1.017, 1.56, 15.881], [5.758, 6.035, 14.697], [1.323, 4.971, 5.894], [8.034, 4.657, 5.616], [4.728, 7.453, 6.04], [4.507, 6.543, 8.494], [7.152, 0.854, 8.741], [3.943, 8.838, 6.336], [2.516, 7.678, 10.073], [4.949, 4.838, 6.342], [10.138, 4.645, 9.759], [9.481, 3.463, 7.44], [6.614, 1.457, 5.544], [8.233, 0.871, 7.522], [0.058, 4.29, 5.154], [7.155, 9.929, 9.525], [0.739, 0.958, 12.93], [3.833, 7.918, 9.171], [1.112, 4.947, 7.522], [1.286, 8.006, 5.875], [9.926, 1.686, 10.398], [4.026, 2.36, 10.128], [4.82, 10.1, 5.91], [6.773, 6.34, 7.307], [4.281, 5.465, 15.033], [10.363, 7.755, 9.742], [9.26, 3.594, 5.823], [5.319, 1.043, 6.399], [2.814, 2.928, 9.301], [0.836, 8.772, 11.942], [1.568, 10.218, 12.231], [9.29, 6.03, 7.505], [9.034, 8.709, 5.796], [0.013, 8.662, 5.146], [8.076, 6.075, 6.424], [2.578, 8.879, 5.486], [1.52, 6.485, 5.397], [8.101, 0.973, 5.899], [6.673, 8.986, 11.885], [1.057, 7.596, 10.847], [0.819, 4.6, 10.94], [0.957, 6.119, 11.49], [3.565, 8.89, 7.915], [4.25, 2.17, 6.003], [2.934, 9.929, 12.972], [7.963, 0.98, 12.078], [7.259, 5.316, 22.794], [0.586, 7.253, 19.407], [4.547, 5.553, 22.894], [5.546, 8.936, 19.199], [3.075, 6.809, 20.094], [5.563, 7.524, 14.101], [8.845, 4.365, 15.763], [4.664, 1.65, 22.934], [8.571, 0.202, 22.936], [8.301, 9.433, 14.366], [8.922, 5.976, 18.228], [10.665, 5.081, 18.857], [2.94, 6.335, 17.662], [7.328, 7.244, 22.108], [1.765, 3.509, 21.325], [5.625, 7.266, 23.327], [0.345, 3.433, 22.913], [9.236, 5.952, 13.818], [5.916, 0.124, 14.053], [7.094, 5.27, 17.722], [2.562, 1.085, 16.0], [2.338, 8.522, 18.745], [8.656, 1.245, 20.568], [4.451, 3.06, 19.199], [9.921, 9.024, 22.729], [2.079, 3.99, 19.369], [3.876, 5.237, 19.135], [5.521, 6.031, 18.498], [9.865, 1.473, 18.913], [8.388, 8.002, 23.501], [8.674, 6.126, 20.963], [9.537, 5.053, 22.488], [6.054, 1.9, 21.501], [2.989, 2.021, 17.963], [3.078, 2.06, 21.852], [5.257, 5.34, 21.079], [9.802, 9.878, 18.452], [2.693, 4.966, 22.331], [3.342, -0.058, 23.093], [8.846, 8.957, 21.019], [6.749, 3.822, 21.346], [2.115, 0.121, 19.262], [3.78, 9.355, 20.709], [3.166, 3.609, 16.823], [10.62, 6.713, 22.974], [4.536, 8.88, 22.563], [9.976, 6.21, 15.667], [9.154, 8.001, 18.989], [4.994, 3.6, 23.408], [5.855, -0.039, 23.054], [8.382, 3.24, 22.392], [6.332, 0.232, 19.45], [9.498, 7.88, 16.734], [6.14, 2.098, 18.516], [9.736, 3.436, 19.156], [9.748, 1.745, 22.271], [1.294, 6.553, 15.002], [0.569, 0.296, 22.881], [0.641, 5.016, 16.933], [8.323, 4.286, 13.658], [7.191, 0.06, 21.428], [2.513, 5.37, 16.055], [4.754, 1.249, 17.388], [3.24, 7.294, 22.789], [2.05, 0.164, 21.36], [7.212, 8.077, 18.69], [1.657, 6.771, 21.582], [6.162, 8.714, 21.16], [0.69, 1.744, 20.735], [0.472, 5.097, 20.979], [1.199, 8.74, 21.697], [7.05, 3.811, 19.426], [6.515, 3.429, 16.911], [6.27, 4.881, 10.28], [7.796, 0.599, 13.856], [3.544, 9.1, 15.272], [6.747, 6.135, 15.972], [0.557, 3.611, 12.24], [10.363, 9.469, 16.65], [4.749, 0.534, 11.56], [8.192, 2.742, 16.294], [6.71, 8.864, 13.686], [1.569, 8.883, 17.009], [0.834, 2.76, 14.759], [7.144, 7.124, 10.008], [0.813, 2.019, 17.466], [8.215, 1.608, 17.709], [7.94, 2.313, 14.532], [4.735, 2.506, 14.884], [4.117, 8.778, 17.914]]}, "run_times": ["melt and quench of 2 cells with the learned potential PET-MAD, 64 runs (162 atoms): 2,363 to 5,085 s each on 4 vCPUs (AMD EPYC, Intel Xeon).", "r²SCAN relaxation, 128 runs (162 atoms): 105 to 721 s each on 16 vCPUs (AMD EPYC, Intel Xeon).", "HSE06 single point, 4 runs (162 atoms): 420 to 1,134 s each on 16 vCPUs (AMD EPYC, Intel Xeon)."]}